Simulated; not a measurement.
{"formula": "Ru3Al2B2", "space_group": "Cmmm", "property": "optical response and colour of a metal", "method": {"name": "r²SCAN", "program": "dft", "known_error": "In our tests on 21 metals, its reflectance near 633 nm missed the measured one by 4 percentage points in the median, but by 19 to 28 in copper, TiN and AuAl₂, and in an earlier test by 38 in VN."}, "notes": ["The spectrum is that of independent particles, without local fields or spin–orbit coupling. The free electrons' damping isn't calculated, but taken as 0.1 eV. The transitions between bands are smeared by 0.1 eV, and their lifetimes, which would smooth peaks and dips, are left out.", "A reflectance is a flat surface's at normal incidence, and the colour is that of its mirror reflection in daylight. They and ε are means over polarisations. The film is free-standing and has that mean ε, and the sunlight is AM1.5G. The sphere is far smaller than the wavelength, and a value for a range is a mean over photon energy. The dip is the lowest clear local minimum from 390 to 750 nm, and its place is only rough.", "The lowest plasmon is taken as the first energy at which ε₁ rises through zero with an ε₂ under 2, or under 5 if that zero is sharp. The strongest peak of energy loss can lie far higher. Over 8 eV ε₁ often grazes zero, so the plasmon can be many eV wide, and another zero could have counted. Its energy hasn't been tested against measurement."], "structure": {"cell": {"a": 3.022, "b": 17.645, "c": 2.921}, "sites": [["Ru", "2a", 0, 0, 0], ["Ru", "4i", 0, 0.1749, 0], ["Al", "4j", 0, 0.4211, 0.5], ["B", "4j", 0, 0.2779, 0.5]], "relaxed_in": "r²SCAN", "starting_structure": "a calculated one from the Materials Project"}, "values": {"unscreened_plasma_energy_of_free_electrons_eV": 4.02, "least_unscreened_plasma_energy_over_polarisations_eV": 3.14, "polarisation_of_plasmon_and_onset": "along c", "lowest_plasmon_eV": 23.9, "interband_onset_eV": null, "reflectance_percent": {"450 nm": 41, "550 nm": 45, "633 nm": 47, "650 nm": 47}, "permittivity_at_633_nm": {"ε1": 4.3, "ε2": 17}, "dip_in_reflectance": {"wavelength_nm": 410, "reflectance_percent": 38}, "interband_ε2": {"0.5 eV": 39, "0.75 eV": 28, "1 eV": 24, "1.25 eV": 21, "1.5 eV": 16, "2 eV": 16, "3 eV": 11, "5 eV": 7.3}, "colour_CIELAB": {"L*": 73, "a*": 0, "b*": 5, "C*": 5}, "sunlight_absorbed_by_an_opaque_piece_percent": 49, "daylight_through_a_10_nm_film_percent": 30, "width_of_hyperbolic_range_eV": 0.0, "absorption_of_a_small_sphere_in_water_um2_per_um3": {"400 to 700 nm": 15, "700 to 1350 nm": 7.1}, "mean_interband_ε2_from_800_to_2500_nm": 25}, "ground_state": {"method": "r²SCAN", "program": "dft", "energy_above_hull_meV_per_atom": 81, "magnetic_order": "none"}, "notes_on_the_results": {"notes": ["The DFT code found the electrons' ground state again for the spectrum, with its own PAW datasets, at the structure that an earlier build had relaxed. The spectrum's ε₁ includes, at each photon energy, the part from the empty bands above those that are summed, and from the atoms' cores where their datasets allow that.", "The free electrons' plasma energy is 4.02 eV (4.2 along a, 3.1 along b and 4.6 along c). The plasmon is given for light polarised along c, where the crystal conducts best. That polarisation's ε₁ first rises through zero at 1.34 eV, but with an ε₂ of 10 that is too damped to count as a plasmon. The lowest zero that is sharp, or has little loss, is the plasmon at 23.90 eV.", "For light polarised along c, the ε₂ of the transitions between bands is already over 1 at 0.3 eV, the lowest energy that is looked at, so no onset is given. A clear window, in which it stays under 1 just above the plasmon, is looked for only where the plasmon lies under 5 eV.", "At 633 nm, by axis, ε is 6.8 + 13i along a, −0.38 + 21i along b and 6.5 + 16i along c. Depending on the polarisation, it reflects 41% along a, 55% along b and 45% along c, a contrast of 14 points.", "The absorption of a small sphere of it in water has no strong, clear peak between 0.5 and 5 eV, but rises to 35 μm² per μm³ by 5 eV. The sphere's plasmon needs ε₁ near −3.5 and a small ε₂.", "From 0.58 eV to 1.59 eV, ε₁ is negative for one polarisation and positive for another, and that is the widest of several such stretches. But to count as hyperbolic it has to be larger in size than ε₂ in both, and no such range is 0.05 eV wide. Within that stretch it comes nearest at 0.80 eV, where ε is −18 + 35i along a, 14 + 31i along b and −25 + 24i along c."]}, "run_times": {"this_property": ["r²SCAN single point with independent-particle optics (7 atoms, 768 k-points, 44 empty bands, k·p interpolation between 384 of the k-points): 70 s on 16 vCPUs (Intel Xeon)."]}}